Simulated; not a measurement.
{"formula": "ZrTiO4", "space_group": "I4_1/a", "property": "dielectric response", "method": {"name": "r²SCAN perturbation theory, at 0 K", "program": "dft"}, "notes": ["The indices and the reflectance, at normal incidence, hold well below the gap and above the vibrations, and the polarisability is by Clausius and Mossotti's relation. A single permittivity is a mean over directions, and the single index and the reflectance follow from the mean electronic permittivity. The principal indices are listed lowest first, and the birefringence is their spread.", "Tensors have x along a and y in the plane of a and b, and a Born tensor is that of the atom at its site's listed position, with a row for each direction of the field.", "The listed frequencies are harmonic, at Γ and transverse, with each degenerate set given once. Stability away from Γ wasn't calculated.", "The remaining notes are on the crystal's structure and ground state.", "In a wide-gap oxide of Ti, V, Nb, Ta, Mo or W, the gap in r²SCAN is typically 0 to 15% below the measured edge of absorption, by our tests."], "caution": "Some of these results are doubtful; see the notes after them.", "structure": {"origin_choice": 2, "cell": {"a": 4.961, "c": 10.485}, "sites": [["Zr", "4a", 0, 0.25, 0.125], ["Ti", "4b", 0, 0.25, 0.625], ["O", "16f", 0.1858, 0.0157, 0.2888]], "relaxed_in": "r²SCAN", "starting_structure": "a calculated one from the Alexandria database"}, "values": {"static_permittivity": 29.9, "electronic_permittivity": 5.51, "ionic_permittivity": 24.4, "refractive_index": 2.35, "principal_refractive_indices": [2.222, 2.407, 2.407], "birefringence": 0.185, "reflectance_below_the_gap": 0.162, "electronic_polarisability_Å3_per_formula_unit": 9.25, "static_permittivity_tensor": [[36.2, 0, 0], [0, 36.2, 0], [0, 0, 17.4]], "electronic_permittivity_tensor": [[5.79, 0, 0], [0, 5.79, 0], [0, 0, 4.94]], "born_charges_e": [{"site": "Zr", "mean": 5.71, "tensor": [[5.95, 0.14, 0], [-0.14, 5.95, 0], [0, 0, 5.23]]}, {"site": "Ti", "mean": 5.05, "tensor": [[5.56, -0.16, 0], [0.16, 5.56, 0], [0, 0, 4.02]]}, {"site": "O", "mean": -2.69, "tensor": [[-2.69, -1.07, 0.05], [-1.08, -3.06, 0.66], [-0.02, 0.62, -2.31]]}], "infrared_active_frequencies_cm-1": [134, 137, 256, 274, 400, 487, 583, 614], "permittivity_that_each_adds": [0.51, 11.8, 2.28, 3.1, 2.79, 1.11, 2.53, 0.27], "other_optical_frequencies_cm-1": [152, 164, 236, 249, 259, 295, 330, 373, 406, 464, 514, 625, 695, 704, 738, 778], "highest_polar_longitudinal_frequency_cm-1": 839}, "measured": ["Measured on ZrTiO4 (alloy, Pbcn): highest zone-centre phonon 799 cm⁻¹ (Raman spectroscopy).", "Measured on ZrTiO4 (Pbcn): refractive index 2.2 (film, at 500 nm).", "Measured on ZrTiO4 (Pbcn): static permittivity 43.1 (ceramic, cation-disordered, at 8.25 GHz).", "Measured on ZrTiO4 (alpha-PbO2 type, Pbcn): static permittivity 42.4 (ceramic, at 8.3 GHz).", "Measured on ZrTiO4 (Pbcn): static permittivity 42."], "ground_state": {"method": "r²SCAN", "program": "dft", "energy_above_hull_meV_per_atom": 13, "magnetic_order": "none"}, "notes_on_the_results": {"notes": ["The k-mesh may be coarse for the vibrations. It wasn't refined further, since a small error in their forces would change the static permittivity by under 4%.", "Of the 24.4 that the ions add to the mean permittivity, 11.8 comes from the vibration at 137 cm⁻¹ (kinetic energy 86% O and 10% Ti), 3.10 from that at 274 cm⁻¹ (46% Zr, 27% O and 27% Ti) and 2.79 from that at 400 cm⁻¹ (92% O). The lowest vibration that adds 0.1 or more is at 134 cm⁻¹ (49% O, 41% Ti and 10% Zr), and adds 0.51. The polar vibrations' mean frequency, weighted by what each adds and taken over inverse squares, is 178 cm⁻¹.", "The lowest optical vibration's kinetic energy is 49% O, 41% Ti and 10% Zr, and the highest one's 100% O.", "The structure's symmetry forbids piezoelectricity.", "The remaining notes are on the crystal's structure and ground state.", "Another structure of this formula, one from Alexandria in space group P2/c, lies 8 meV per atom below the crystal."], "on_the_method": {"known_error": "In our tests against measurements, in r²SCAN, electronic permittivities over 5, in transition metals' compounds, were typically 16% too high (12 crystals), and static ones from 20 to 40 were 16% off (20, mostly measured at room temperature)."}}, "run_times": {"this_property": ["r²SCAN DFPT Γ-point phonons, permittivity and Born charges with their ground state (12 atoms, 75 k-points, further k-points of its own for the field's response): 12 s on 16 vCPUs (AMD EPYC)."]}}